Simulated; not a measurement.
{"step": "Ru(acac)2(CO)2* → Ru(acac)2(CO)* + CO*", "covered_by": "Si*, 20 in the cell, or 12.6 a nm²", "abbreviations": {"acac": "acetylacetonate, C5H7O2"}, "face": "Ru(0001)", "about": "Part of a network of reactions for the thermal atomic layer deposition of Ru on itself. The slab was cut from the crystal at rev-vdW-DF2's lattice (a = 2.711, c = 4.276 Å), and is 6.4 Å thick, with its lowest 50% of atoms held. In rev-vdW-DF2's tests of this slab with Cl, CO and an adatom, a finer k-mesh than the energies' moved an energy of adsorption by up to 0.01 eV (0.5%), a wider cell (where the site was the same) by 0.01 eV (0.6%), and more held layers by 0.07 eV (3.3%), where the percentages are of those energies' mean size.", "method": "Plane-wave PAW DFT in our DFT code. rev-vdW-DF2 made the structures and vibrations, from starts that learned potentials proposed, and r²SCAN+rVV10, optB88-vdW and RPBE are single points on those structures. optB88-vdW is close kin to rev-vdW-DF2, so their agreement shows little. RPBE has no dispersion, so it binds large fragments too weakly, to the slab and to each other. A star marks what is adsorbed. Energies are electronic, with no zero-point energy unless they say so. PET-MAD ran with D3 dispersion. The slab is Ru100, with its lowest 50 atoms held, in a cell of 1.59 nm² by 30 Å, with a dipole correction. Its k-mesh is 2×2 shifted for structures and 3×3 shifted for energies, which are extrapolated from a Gaussian smearing of 0.2 eV. Each energy had a search for lower electronic states. rev-vdW-DF2's also tested for a magnet, and the other methods have spin only where it found one. In a bond or a structure the slab's atoms are marked (s) and the layer's (l), and z is from the slab's highest atom under the layer alone. Atoms count as bonded within 1.22 times the sum of their covalent radii plus 0.1 Å, and hollows of different stacking aren't told apart. Wavenumbers are with the slab held still, so by the reduced mass the stretch of a bond to one of its atoms is too low, by up to about half where that atom is much the lighter. The layer is held still too, so the stretch of a heavy atom's bond to one of its light atoms can be several times too low. The layer serves as the surface. Its atoms stay near their places in the lowest arrangement found in which all touch the slab, and none of the slab's moves by over about 1.8 Å. Each energy is taken against that layer alone. Whatever the equation names is added to the whole layer. Whether such a layer would form, or last at a process's temperature, isn't tested here. Each reactant and product is at its lowest found, in a cell of its own with the whole layer. But Ru(acac)2(CO)2* was sought by landing the free molecule, so a lower form may lie behind a barrier. A path may pass through such a form, and the values still count from the given one.", "the_layer_alone_in_rev-vdW-DF2": {"copies_by_their_bonds": {"Si to 3 Ru": 17, "Si to 2 Ru": 3}, "contacts_of_bonding_length_between_copies": {"Si–Si": 27}}, "search": "The learned potential PET-MAD began 36 scans and 80 guesses with the bonds half made, and refined the lowest. DFT tried 2 of its lowest paths, and a lower one may exist. Moves between sites are taken to be faster than the step.", "known_errors": ["Against 15 barriers of small molecules on Ru, Rh, Ir and NiAl, derived from measurements (three are those of functionals that match molecular beams, one of them RPBE), the mean absolute error was 0.41 eV (46% of the mean size) in rev-vdW-DF2, 0.50 (55%) in r²SCAN+rVV10, 0.35 (39%) in optB88-vdW and 0.16 (18%) in RPBE. On average rev-vdW-DF2 put the 7 from the gas 0.56 eV (77%) too low, the 5 splittings on the surface 0.29 eV (31%) too low and the 3 recombinations 0.28 eV (22%) too high. In rev-vdW-DF2, 29 differences between them of over 0.2 eV (0.87 on average) were 58% off, and 86% had the right sign. So rev-vdW-DF2 missed our pass mark (0.2 eV and 25%, with differences under 50% off and 85% right in sign). RPBE met it. Trends between faces are barely tested. No measured case had a halogen, a precursor or a large ligand, or was on Mo or a silicide.", "In all 26 whole reactions that were checked against tabulated enthalpies (of metal halides, carbonyls and RuO₄), all four methods put the way from the gaseous precursor to the film too far uphill, by a mean 1.6 to 1.9 eV a molecule (47% to 57% of the mean size). Their spread doesn't show this error, and how it's shared among the steps is unknown.", "That check is of clean faces. Among spectators only two values were checked, water's binding among O on Ru and CO's barrier to burning among O on Rh (with 0.44 of a layer, against the measured 0.5), and the mean absolute error was 0.18 eV (20% of the mean size) in rev-vdW-DF2, 0.33 (37%) in r²SCAN+rVV10, 0.18 (21%) in optB88-vdW and 0.27 (30%) in RPBE. These are too few for a pass.", "A lower arrangement may exist. A fragment that is no step's reactant has seldom had such a start.", "Of 161 random states and tops on covered faces, a search twice as long from another seed found one lower by over 0.1 eV for 29 (18%), by 1.12 eV at most, and only a higher one for 25. It found one for 1 of the 2 that had none.", "In 14 random cases with no spin in the narrower cells, VASP's r²SCAN+rVV10 gave the saddles' heights over their two ends within 0.008 eV of this program's on average (1.0% of their mean size), and 0.04 eV at worst."], "outcome": "The top is a saddle that was converged on DFT's forces, with a negative curvature along its mode. DFT relaxations from its two sides gave the structures before and after it. Those could stop at 0.05 eV/Å, so either may be a shelf and no true minimum. It's the highest point of a path of several stages, not all of which DFT followed. The reactants are still whole on both sides of this saddle, so it only changes how they're bound. A further search went on from there towards the products, and its top lies 1.22 eV lower in rev-vdW-DF2.", "top_above_the_reactants_eV": {"covered": {"rev-vdW-DF2": 1.03, "optB88-vdW": 1.12}, "clean": {"rev-vdW-DF2": 0.1, "r²SCAN+rVV10": 0.24, "optB88-vdW": 0.02, "RPBE": 0.04}}, "top_above_the_free_molecule_eV": {"covered": {"rev-vdW-DF2": -0.08, "r²SCAN+rVV10": -0.28, "optB88-vdW": -0.18, "RPBE": 2.2, "range": "2.48 eV, 362% of their mean size (0.20 eV without RPBE)", "signs": "differ, but only by RPBE's"}, "clean": {"rev-vdW-DF2": -2.78, "r²SCAN+rVV10": -3.46, "optB88-vdW": -2.74, "RPBE": 0.56}}, "rise_of_the_top_from_the_clean_face_eV": {"rev-vdW-DF2": 2.7, "r²SCAN+rVV10": 3.17, "optB88-vdW": 2.56, "RPBE": 1.64, "range": "1.53 eV, 61% of their mean size (0.61 eV without RPBE)", "signs": "agree"}, "rates": {"about": "By transition-state theory, at kT/h over the highest in free energy of the top and the two sides, with no tunnelling, diffusion or count of equivalent paths. Where two fragments meet, a constant is per site, and is to be multiplied by both coverages. The adsorbate's atoms vibrate harmonically on a rigid slab, with imaginary modes and those under 50 cm⁻¹ raised to that, which understates the entropy of what is loosely bound. They leave out the layer's own vibrations and the entropy of its arrangements. The products apart have no energy here, so no rise to them is counted.", "°C": [200, 300, 400], "forward": {"rev-vdW-DF2_zero_point_change_to_the_top_eV": -0.04, "rev-vdW-DF2_prefactor_over_the_top_at_300_°C_per_s": "5.7e+11", "log10_rate_constant_per_s": {"rev-vdW-DF2": [1.1, 3.0, 4.3], "r²SCAN+rVV10": [0.3, 2.3, 3.7], "optB88-vdW": [0.2, 2.3, 3.7], "RPBE": [-4.3, -1.4, 0.5], "range": [5.4, 4.4, 3.8], "range_without_RPBE": [0.9, 0.7, 0.6]}}, "from_the_gas": {"about": "Of an ideal gas that is trapped at every collision, and then either leaves or takes this step, on 15 sites a nm².", "collisions_per_site_and_s_at_10_Pa": [4300.0, 3900.0, 3600.0], "log10_chance_per_collision": {"rev-vdW-DF2": [-6.9, -7.0, -7.0], "r²SCAN+rVV10": [-4.8, -5.3, -5.6], "optB88-vdW": [-5.9, -6.1, -6.3], "RPBE": [-31.2, -27.1, -24.1], "range": [26.4, 21.8, 18.5], "range_without_RPBE": [2.1, 1.7, 1.4]}}}, "in_rev-vdW-DF2": {"apart": {"Ru(acac)2(CO)2*": "C to 1 Si; O to 1 Si"}, "along_the_path": {"before": {"eV_against_the_top_on_the_structures_mesh": -1.02, "parting_Ru1–C30_Å": 1.9, "bonded": "C to 1 Si; O to 1 Si"}, "top": {"eV_against_the_top_on_the_structures_mesh": 0.0, "parting_Ru1–C30_Å": 2.03, "bonded": "Ru to 1 Si; C to 2 Si; O to 1 Si"}, "after": {"eV_against_the_top_on_the_structures_mesh": -0.34, "parting_Ru1–C30_Å": 1.99, "bonded": "Ru to 1 Si; C to 2 Si; O to 1 Si; C to 1 Si"}}, "at_the_top": {"bonds_to_the_slab_Å": {"Ru1–Si(l)": [2.75], "C30–Si(l)": [1.9, 2.27], "O31–Si(l)": [1.76]}, "own_bonds_Å": {"C2–C6": 1.51, "Ru1–O7": 2.07, "C6–O7": 1.28, "C6–C8": 1.41, "C8–C10": 1.4, "C10–C11": 1.51, "Ru1–O15": 2.07, "C10–O15": 1.28, "C16–C20": 1.51, "Ru1–O21": 2.07, "C20–O21": 1.28, "C20–C22": 1.4, "C22–C24": 1.4, "C24–C25": 1.51, "Ru1–O29": 2.05, "C24–O29": 1.28, "Ru1–C30": 2.03, "C30–O31": 1.35, "Ru1–C32": 1.98, "C32–O33": 1.18}, "bader_charge_e": -1.73, "bader_charges_e": {"Ru1": 1.26, "C2": 0.01, "C6": 0.75, "O7": -1.09, "C8": -0.05, "C10": 0.76, "C11": 0.02, "O15": -1.07, "C16": 0.02, "C20": 0.76, "O21": -1.07, "C22": -0.05, "C24": 0.74, "C25": 0.01, "O29": -1.09, "C30": -0.32, "O31": -1.3, "C32": 0.77, "O33": -1.1}, "work_function_eV": {"the_layer_alone": 4.98, "with_it": 4.18}, "wavenumbers_cm-1": "111i 30 37 46 55 60 67 73 75 88 89 92 96 128 139 165 169 195 201 218 224 240 247 256 258 271 273 298 326 348 387 403 418 432 432 443 505 524 536 542 604 611 641 647 670 677 748 772 772 922 922 933 937 980 997 1000 1008 1010 1013 1014 1014 1016 1187 1193 1250 1255 1337 1340 1344 1346 1384 1393 1410 1414 1420 1420 1423 1426 1440 1449 1512 1515 1532 1543 1791 2928 2937 2949 2954 3001 3005 3009 3012 3047 3048 3051 3052 3104 3108", "structure_Å": "Ru1 0.00 0.00 4.12; C2 -1.04 4.12 5.04; H3 -2.05 4.05 4.64; H4 -1.05 4.66 6.00; H5 -0.43 4.70 4.32; C6 -0.45 2.74 5.19; O7 -0.65 1.96 4.19; C8 0.25 2.43 6.37; H9 0.33 3.23 7.11; C10 0.82 1.20 6.73; C11 1.49 1.05 8.07; H12 2.55 0.79 7.90; H13 1.04 0.21 8.61; H14 1.43 1.96 8.67; O15 0.82 0.13 6.02; C16 -3.36 -1.56 6.37; H17 -4.14 -1.43 5.60; H18 -3.46 -0.72 7.07; H19 -3.54 -2.51 6.90; C20 -2.01 -1.52 5.71; O21 -1.68 -0.37 5.27; C22 -1.25 -2.69 5.62; H23 -1.66 -3.58 6.10; C24 -0.01 -2.84 4.98; C25 0.68 -4.18 5.03; H26 0.37 -4.78 4.15; H27 1.77 -4.05 4.97; H28 0.41 -4.74 5.93; O29 0.62 -1.95 4.30; C30 -1.40 -0.18 2.67; O31 -2.31 -1.19 2.78; C32 1.80 0.70 3.67; O33 2.84 0.83 4.19; Si(l) 0.46 -0.78 1.53; Si(l) -1.85 1.04 1.29; Si(l) -3.14 -1.70 1.31"}}, "notes": ["Ru(acac)2(CO)2* is taken as it lands from the gas, with no full bond from its Ru to the slab. A form with one may be much lower, and may be the one in which it lands on another face.", "The two faces' tops are bound in unlike ways, so their difference includes a change of path.", "In RPBE the reactant lies above the free molecule at this structure, so barriers and rates from that state mean little there."], "doubts": ["Some of these results are doubtful; see the notes after them."], "notes_on_the_results": {"doubts": ["Ru(acac)2(CO)2* moves distant atoms of the slab or the layer by up to 0.69 Å, so its energy may include a change of the face itself.", "In rev-vdW-DF2 2 of 5 starts of Ru(acac)2(CO)2* didn't stay as they were. The lowest of those moved an atom of the surface by 1.8 Å, 0.32 eV above the given state."]}, "run_times": ["a search for a fragment's layers with the learned potential PET-MAD (137 atoms): 3,958 s on 16 vCPUs (AMD EPYC).", "anneals by molecular dynamics, and relaxations with a learned potential, and not DFT (120 atoms): 50 s on one shared H100.", "relaxations with a learned potential, and not DFT (120 atoms): 1 s on one shared H100.", "rev-vdW-DF2 relaxation of a slab in our DFT code, 5 runs (120 atoms): 161 to 324 s each on 16 vCPUs (AMD EPYC, Intel Xeon).", "rev-vdW-DF2 single point on a slab in our DFT code, with a search for lower electronic states, 2 runs (120 atoms): 242 to 1,094 s each on 16 vCPUs (Intel Xeon).", "a search for a fragment's poses with the learned potential PET-MAD (153 atoms): 2,075 s on 16 vCPUs (AMD EPYC).", "a search for a step's saddles with the learned potential PET-MAD, 2 runs (153 atoms): 3,050 to 7,544 s each on 16 vCPUs (Intel Xeon).", "rev-vdW-DF2 search for a saddle and its ends in our DFT code, with the learned potential PET-MAD choosing the steps, 2 runs (153 atoms): 1,449 to 3,859 s each on 16 vCPUs (AMD EPYC).", "a run of our DFT code that needed more memory, 2 runs (120 to 153 atoms): 425 to 539 s each on 16 vCPUs (Intel Xeon).", "rev-vdW-DF2 single point on a slab in our DFT code, with a search for lower electronic states, 2 runs (120 to 153 atoms): 716 to 1,443 s each on 32 vCPUs (AMD EPYC, Intel Xeon).", "r²SCAN+rVV10 single point on a slab in our DFT code, with a search for lower electronic states, 2 runs (120 to 153 atoms): 519 to 3,681 s each on 16 vCPUs (AMD EPYC, Intel Xeon).", "optB88-vdW single point on a slab in our DFT code, with a search for lower electronic states, 2 runs (120 to 153 atoms): 121 to 830 s each on 16 vCPUs (AMD EPYC, Intel Xeon).", "RPBE single point on a slab in our DFT code, with a search for lower electronic states, 2 runs (120 to 153 atoms): 141 to 244 s each on 16 vCPUs (AMD EPYC).", "rev-vdW-DF2 force constants of an adsorbate by finite differences in our DFT code, 6 runs (153 atoms): 1,818 to 3,639 s each on 16 vCPUs (AMD EPYC, Intel Xeon)."]}